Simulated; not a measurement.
{"formula": "Bi4B6O15", "space_group": "C2/c", "property": "refractive index and optical absorption", "method": {"name": "r²SCAN by independent particles, moved to HSE06's gap, without excitons, local fields, phonons or spin–orbit coupling", "program": "dft", "known_error": "In our tests on 54 crystals with direct gaps over 1.2 eV, it missed the refractive index measured below the gap by 3% on average, while Abbe numbers were about a quarter too high, and absorption near the edge was often only half the measured."}, "notes": ["If p, d or f levels of Bi form a band edge, spin–orbit coupling mixes them, which can brighten a weak or forbidden transition, though not one that parity forbids, and can shrink the spread between polarisations.", "The onsets share the error of HSE06's gap. In our tests on 56 compounds of Tl, Pb or Bi, HSE06 without spin–orbit coupling missed the measured gap by 0.5 eV on average, and was usually too wide.", "Coordinates of k are in the reciprocal axes of the conventional cell.", "The remaining notes are on the crystal's structure and ground state.", "With spin–orbit coupling a gap in r²SCAN is usually too narrow, so it needn't be nearer the real one than the gap without."], "caution": "Some of these results are doubtful; see the notes after them.", "values": {"refractive_index_at_long_wavelengths": 2.12, "electronic_permittivity": 4.48, "refractive_index_at_589_nm": 2.17, "refractive_index_at_589_nm_by_polarisation": {"at 43° from a": 2.16, "along b": 2.17, "at 35° from c": 2.18}, "birefringence_at_long_wavelengths": 0.015, "birefringence_at_589_nm": 0.018, "abbe_number": 30, "onset_of_direct_absorption_at_1_per_μm_eV": 4.77, "onset_above_band_gap_eV": 0.15, "onset_of_direct_absorption_at_10_per_μm_eV": 4.96, "direct_absorption_at_589_nm_per_μm": 0, "efficiency_of_an_ideal_solar_cell_0.5_μm_thick_by_direct_absorption_percent": 0.0}, "structure": {"cell": {"a": 11.828, "b": 4.531, "c": 19.432, "beta": 98.09}, "sites": [["Bi", "8f", 0.1293, 0.1889, 0.0934], ["Bi", "8f", 0.1461, 0.1996, 0.2999], ["B", "8f", 0.0665, 0.2771, 0.6965], ["B", "8f", 0.0989, 0.2943, 0.9117], ["B", "8f", 0.1694, 0.2065, 0.4723], ["O", "4e", 0, 0.847, 0.25], ["O", "8f", 0.0131, 0.1893, 0.6262], ["O", "8f", 0.0765, 0.4083, 0.1997], ["O", "8f", 0.0855, 0.4015, 0.4364], ["O", "8f", 0.1279, 0.0954, 0.9712], ["O", "8f", 0.1771, 0.1194, 0.7092], ["O", "8f", 0.1826, 0.2856, 0.8631], ["O", "8f", 0.2111, 0.274, 0.5485]], "relaxed_in": "r²SCAN", "starting_structure": "a calculated one from the Materials Project"}, "ground_state": {"method": "r²SCAN", "program": "dft", "energy_above_hull_meV_per_atom": 1, "magnetic_order": "none"}, "notes_on_the_results": {"notes": ["Every transition is moved up by 0.76 eV, which makes the least direct gap 4.66 eV, as in HSE06. The band gap in HSE06 is 4.62 eV, and without phonons nothing is absorbed between the two.", "The transition across r²SCAN's least direct gap, at the zone-boundary point k = (0.5, 0.5, −0.5), is weak: its Kane energy 2|p|²/m is 0.12 eV, as a mean over polarisations. That is summed over the 2 transitions within about 0.03 eV of the lowest. The first transition at that point whose mean Kane energy is 1 eV or more lies 0.21 eV higher.", "Some polarisation reaches 1 per μm at 4.72 eV, and at 4.88 eV all of them do, a spread of 0.16 eV. The first polarisation lies at 44° from a and the last at 27° from c, 80° apart.", "Up to 12 eV, the mean ε₂, smoothed by 0.1 eV, has a peak of 7.6 at 7.5 eV.", "Spin–orbit coupling, which is left out, narrows the least direct gap by 0.61 eV, and may move the onsets by as much.", "The remaining notes are on the crystal's structure and ground state.", "The ground state's band edges weren't searched for again with spin–orbit coupling, so its gap with that may be too wide.", "Without spin–orbit coupling, a wide gap in r²SCAN of an oxide of Bi is typically within about 10% of the measured edge of absorption."]}, "run_times": {"this_property": ["HSE06 single point with band energies (50 atoms, 12 k-points, bands at 4 k-points): 37 s on 16 vCPUs (AMD EPYC).", "r²SCAN single point with independent-particle optics (50 atoms, 36 k-points, 291 bands, k·p interpolation between the k-points): 55 s on 16 vCPUs (AMD EPYC).", "r²SCAN single point with independent-particle optics (50 atoms, 36 k-points, 1 k-point for the optics, 77 empty bands): 21 s on 16 vCPUs (AMD EPYC).", "Together these used 30 vCPU-minutes."]}}